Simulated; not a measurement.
{"formula": "YScMgRu", "space_group": "P4mm", "property": "orbital make-up of the electronic states", "method": {"name": "r²SCAN, with Löwdin's projections of the states", "program": "our DFT code", "known_error": "In our tests on 61 crystals, our DFT code and VASP agreed within 0.05 eV on a centre and 1 point on a share nine times in ten, but another choice of orbitals often changes a share by 10 to 60% of itself, and typically moves a centre by 0.1 eV, or by 0.3 for an early metal's d and 0.7 for a metal's p."}, "notes": ["Our DFT code projects the states on free atoms' orbitals, made orthogonal by Löwdin's method, and our own script averages over energy, so counts and shares are approximate.", "A shell's centre is the mean energy of the middle 80% of its filled states, over all its element's atoms, and its marks are the means around their 10% and 90% points. Its count includes its share of the bonds, so a formally empty shell has one too.", "Energies are from the Fermi level, and states are counted down to −12 eV, or −17 for Y 4d and Sc 3d. A shell may have gaps between its marks, so its centre is a mean and needn't be a level. Weight in a distant band can pull a mark far out, and the centre too.", "Densities of states are of both spins, and are converged to about 5%, except beside narrow peaks and in dips. Those at the Fermi level are averaged over about 0.1 eV, so beside a steep edge they take in its tail.", "The rest of the states lies in shells that aren't named, such as most elements' outer s, or in no orbital, as between the atoms. Most metals' empty p shells aren't projected on, so their neighbours' counts and shares take in part of that weight.", "The d shells of Y and Sc are wide enough to take in part of the neighbours' states, so their weight in the filled states and at the Fermi level can be too high."], "structure": {"cell": {"a": 3.345, "c": 7.916}, "sites": [["Y", "1a", 0, 0, 0], ["Sc", "1a", 0, 0, 0.398], ["Mg", "1b", 0.5, 0.5, 0.6789], ["Ru", "1b", 0.5, 0.5, 0.2206]], "relaxed_in": "r²SCAN", "starting_structure": "a calculated one from the Open Quantum Materials Database"}, "values": {"filled_shells": {"Y 4d": {"electrons_per_atom": 2.2, "centre_eV": -1.81, "lower_mark_eV": -3.2, "upper_mark_eV": -0.4}, "Sc 3d": {"electrons_per_atom": 1.8, "centre_eV": -1.75, "lower_mark_eV": -3.1, "upper_mark_eV": -0.3}, "Ru 4d": {"electrons_per_atom": 7.5, "centre_eV": -2.08, "lower_mark_eV": -3.1, "upper_mark_eV": -1.2}}, "states_at_the_fermi_level_per_eV_per_atom": 0.53, "mean_states_per_eV_per_atom_in_ranges_from_the_fermi_level": {"−1.5 to 0 eV": 0.7, "−0.3 to 0 eV": 0.57, "0 to 0.3 eV": 0.58, "0 to 1.5 eV": 0.75}, "shares_at_the_fermi_level_percent": {"Y 4d": 25, "Sc 3d": 22, "Ru 4d": 15, "the rest": 37}, "states_at_the_fermi_level_per_eV_per_atom_of_its_element": {"Y 4d": 0.53, "Sc 3d": 0.47, "Ru 4d": 0.33}}, "ground_state": {"method": "r²SCAN", "program": "our DFT code", "energy_above_hull_meV_per_atom": 16, "magnetic_order": "none"}, "notes_on_the_results": {"notes": ["Within 1.5 eV of the Fermi level the density of states, per eV and atom and averaged over about 0.1 eV, is highest (1.29) at the lower end of that range. Within 1.5 eV of the Fermi level it is lowest (0.46) at +0.75 eV."]}, "run_times": {"this_property": ["Our DFT code, r²SCAN single point with density of states (4 atoms, 605 k-points, 3,600-point k-mesh for the density of states): 27 s on 4 vCPUs (AMD EPYC)."]}}